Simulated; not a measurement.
{"formula": "FrMgGaF6", "space_group": "Imma", "property": "electric field gradients and quadrupole couplings", "method": {"name": "r²SCAN", "program": "dft", "known_error": "In our tests on 74 crystals, 83 quadrupole couplings of various elements lay typically 10% from the measured ones, and within 25% four times in five, though small ones can be far off."}, "notes": ["The gradients are for atoms at rest. Vzz is the tensor's principal value of largest size. A coupling is the size of eQVzz/h, for the isotope's tabulated quadrupole moment Q (Stone, IAEA, INDC(NDS)-0833, 2021). A site's number counts its element's sites in the structure's order.", "We haven't compared a gradient at Fr with measurement, so the known error doesn't cover it.", "The values leave out spin–orbit coupling.", "The remaining notes are on the crystal's structure and ground state.", "Nearly all the compounds of Fr from which the hull is built are copies of like elements' compounds, so a missing competing phase is likelier than usual.", "The gap of a halide in r²SCAN is typically 25 to 35% too narrow, by our tests."], "values": {"sites": {"Fr": {"Vzz_1e21_V_per_m2": 1.75, "asymmetry": 0.58}, "Mg": {"Vzz_1e21_V_per_m2": -1.4, "asymmetry": 0.06, "isotope": "25Mg", "quadrupole_coupling_size_MHz": 6.74, "highest_NQR_line_MHz": 2.02}, "Ga": {"Vzz_1e21_V_per_m2": 5.03, "asymmetry": 0.03, "Vzz_axis": "towards a neighbouring F", "isotope": "69Ga", "quadrupole_coupling_size_MHz": 20.8, "highest_NQR_line_MHz": 10.4}, "F1": {"Vzz_1e21_V_per_m2": 3.8, "asymmetry": 0.26}, "F2": {"Vzz_1e21_V_per_m2": 11.4, "asymmetry": 0.28}, "F3": {"Vzz_1e21_V_per_m2": 9.71, "asymmetry": 0.19}}}, "structure": {"cell": {"a": 7.264, "b": 7.289, "c": 10.274}, "sites": [["Fr", "4e", 0, 0.25, 0.6193], ["Mg", "4c", 0.25, 0.25, 0.25], ["Ga", "4a", 0, 0, 0], ["F", "4e", 0, 0.25, 0.3183], ["F", "4e", 0, 0.25, 0.937], ["F", "16j", 0.184, 0.054, 0.1216]], "relaxed_in": "r²SCAN", "starting_structure": "a guess, made by putting other elements into another crystal's structure, with its cell estimated from like compounds, by learned potentials and a fit to DFT's volumes"}, "ground_state": {"method": "r²SCAN", "program": "dft", "energy_above_hull_meV_per_atom": 0, "magnetic_order": "none"}, "notes_on_the_results": {"notes": ["Among the atoms of Ga, Vzz lies along 2 different directions.", "By Löwdin's projections, Ga's p orbital along the axis of Vzz holds 0.37 electrons, and the two across it 0.38 each on average. These counts move charge from anions to cations, so they compare only between sites with like neighbours, and to about 0.03 electron. In our tests an imbalance of under 0.2 electron followed the gradient poorly."]}, "run_times": {"this_property": ["r²SCAN single point with electric field gradients (18 atoms, 5×5×5 k-mesh): 33 s on 4 vCPUs (Intel Xeon).", "r²SCAN single point (18 atoms, 5×5×5 k-mesh): 65 s on 4 vCPUs (Intel Xeon).", "Together these used 6.5 vCPU-minutes."]}}